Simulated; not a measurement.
{"formula": "ZnSe", "space_group": "F-43m", "property": "a dopant's or impurity's charge states, levels and formation energy", "of": {"defect": "Te on Se's site"}, "series": ["Guests on Se's site in ZnSe (F-43m)", "Te on Se's site in different crystals"], "results": {"r²SCAN": {"method": {"name": "r²SCAN supercell at one k-point, searched from several starting structures in PBEsol, corrected for its size, and set against HSE06's band edges, with the energies of the states that are stable or nearly so from a larger supercell of 128 atoms", "program": "VASP 6.6.1 for the supercells and the alignment of the band edges, and our DFT code for the host's permittivities, gap in HSE06 and competing phases, with our own scripts for the search, the relaxations and the size correction", "known_error": "As it's run here, against 16 measured levels of s and p elements on a site (12 in Si or Ge), this method was 0.09 eV off on average, or 7% of the gap (34% at worst), where guessing mid-gap is 31% off. That passed our mark. It gave no value for 2 more. The tests of the method as it's run here weren't blind: the calculation, and our rules for which values count, were refined after results on those cases had been seen, though nothing was fitted to them. Formation energies were checked only for 8 interstitial 3d metals in Si, and were 0.43 eV (16%) from measured ones on average, and mostly too low.", "formation_energies": "They are VASP's, all raised by 0.01 eV, which is our DFT code's difference from it on single points at a charge of 0, each with its own elements. That is because VASP's PAW files here are lighter."}, "values": {"host_band_gap_in_HSE06_eV": 2.42, "stable_charges": [0], "transition_levels": [], "formation_energy_with_fermi_level_at_valence_band_top_eV": {"0": 0.19}, "formation_energy_with_fermi_level_in_mid_gap_eV": 0.19, "growth_for_these_energies": {"favours_the_defect": "most", "chemical_potentials_from_elements_at_0_K_eV": {"Te": 0.0, "Se": -0.56}, "in_equilibrium_with": ["solid ZnTe from the Materials Project"]}}, "bader_charges": {"method": "Bader's partition of r²SCAN's density in our DFT code, on VASP's structures and spins, in units of e. They are usually much smaller than formal charges.", "by_the_cell's_charge": {"0": {"guest": -0.6, "atom_that_it_replaces": -0.84, "nearest_neighbours": [{"element": "Zn", "count": 4, "mean_charge": 0.77, "in_the_perfect_crystal": 0.84}]}}}, "second_code": {"method": "Our DFT code repeated the stable states in r²SCAN as single points on VASP's structures and spins, with its own PAW files and its own energies of the elements. It then searched each for a lower electronic state, with the spin free and the atoms held. The structures, the band edges, any change in a larger supercell and any hydrogen-like estimate are taken from the first calculation, so those aren't checked.", "formation_energy_from_the_elements_in_mid_gap": {"VASP_eV": 0.74, "dft_eV": 0.75, "difference_as_percent": 0.9}, "search_by_charge": {"0": "It found no state more than 0.05 eV lower."}}}, "HSE06": {"method": {"name": "HSE06 supercell at one k-point, with the atoms relaxed from where r²SCAN left them after a search in PBEsol, and corrected for its size, with r²SCAN's changes of energy in a larger supercell of 128 atoms", "program": "Our DFT code, after the semilocal runs in VASP 6.6.1, with our own scripts for the search, the relaxations and the size correction", "known_error": "As it's run here, against 18 measured levels of s and p elements on a site (13 in Si or Ge), this method was 0.08 eV off on average, or 9% of the gap (36% at worst), and mostly too high, where guessing mid-gap is 32% off. That passed our mark. The tests of the method as it's run here weren't blind: the calculation, and our rules for which values count, were refined after results on those cases had been seen, though nothing was fitted to them."}, "values": {"host_band_gap_eV": 2.42, "stable_charges": [0], "transition_levels": []}}, "DD-RSH-CAM": {"method": {"name": "DD-RSH-CAM supercell at one k-point, with the atoms relaxed from where r²SCAN left them after a search in PBEsol, and corrected for its size, with r²SCAN's changes of energy in a larger supercell of 128 atoms", "program": "Our DFT code, after the semilocal runs in VASP 6.6.1, with our own scripts for the search, the relaxations and the size correction", "known_error": "As it's run here, against 16 measured levels of s and p elements on a site (13 in Si or Ge), this method was 0.10 eV off on average, or 10% of the gap (42% at worst), and mostly too high, where guessing mid-gap is 31% off. That passed our mark. It gave no value for 2 more. The tests of the method as it's run here weren't blind: the calculation, and our rules for which values count, were refined after results on those cases had been seen, though nothing was fitted to them."}, "values": {"host_band_gap_eV": 3.08, "stable_charges": [0], "transition_levels": []}}}, "agreement": "The functionals r²SCAN, HSE06 and DD-RSH-CAM agree that this defect stays neutral, with no donor or acceptor level. These results aren't independent: the hybrids start from r²SCAN's structures and spins, or from each other's, and try no other charge, and r²SCAN takes HSE06's band edges.", "formation_energy_from_the_elements_in_mid_gap": {"about": "The guest comes from its element at 0 K, and any atom that it replaces returns to its own, so no compound limits their chemical potentials. The Fermi level is in the middle of HSE06's gap, and each method has its own lowest charge there. The elements have r²SCAN's structures and magnetic orders in each method, but for weak moments and moves worth under 0.05 eV, and any change that r²SCAN found in a larger supercell is added in each. Unless it's noted otherwise, the r²SCAN and rev-vdW-DF2 values are VASP's, shifted by our DFT code's difference from it on single points in r²SCAN. The HSE06 value comes from the same code and supercells as its levels, with no dispersion forces. The rev-vdW-DF2 value comes from single points in VASP on r²SCAN's structures and spins, at each charge within 0.5 eV of the lowest in r²SCAN. HSE06's and rev-vdW-DF2's formation energies haven't been checked against measurements.", "r²SCAN": {"program": "VASP, shifted towards our DFT code", "charge": 0, "energy_eV": 0.75}, "HSE06": {"program": "our DFT code", "charge": 0, "energy_eV": 0.77, "by_charge_with_fermi_level_at_valence_band_top_eV": {"0": 0.77}}, "rev-vdW-DF2": {"program": "VASP, shifted towards our DFT code", "charge": 0, "energy_eV": 0.77}, "agreement": {"on_the_sign": "they agree", "spread_eV": 0.02, "spread_as_percent_of_the_mean_size": 3}}, "explaining_quantities": {"about": "These are for the first supercell, and the charges that came out stable, except those whose energy is only an estimate. Each functional relaxes from the last one's structure, and stops once it's predicted to gain under 8 meV more (16 in r²SCAN, after its first step), so distances may be a few hundredths of an Å off its own minimum, or still the last one's. One k-point can split bonds that should be equal, by as much as 6% for a soft centre in a narrow gap, and so a splitting of that size doesn't show a real distortion. A guest's move off its site may be false too. Orbitals are Kohn–Sham ones at the supercell's one k-point, which misses the band edges, and count from that functional's own valence-band top with no correction for the cell's charge, so they aren't transition levels. The nearest atoms needn't all be bonded.", "host_band_edges_on_r²SCAN's_structure_with_the_mean_potentials_aligned": {"r²SCAN": {"valence_band_top_eV": 0.0, "conduction_band_bottom_eV": 1.86}, "HSE06": {"valence_band_top_eV": -0.34, "conduction_band_bottom_eV": 2.08}}, "host_static_permittivity_in_r²SCAN_principal_values": [9.5, 9.5, 9.5], "r²SCAN": {"moments_and_shares": "within VASP's atomic spheres", "nearest_atoms_of_the_replaced_atom_Å": {"Zn": [2.45, 2.45, 2.46, 2.46]}, "by_charge": {"0": {"no_atom_moved_in_this_functional": true, "nearest_atoms_Å": {"Zn": [2.57, 2.58, 2.58, 2.58]}, "guest_off_its_site_Å": 0.0, "largest_move_of_a_host_atom_Å": 0.13, "the_cell's_moment_μB": 0, "highest_filled_orbital": {"eV": 0.0, "percent_on_the_guest": 8}, "lowest_empty_orbital": {"eV": 2.96, "percent_on_the_guest": 1}}}}, "HSE06": {"moments_and_shares": "Hirshfeld's and Voronoi's, in our DFT code", "nearest_atoms_of_the_replaced_atom_Å": {"Zn": [2.45, 2.45, 2.46, 2.46]}, "by_charge": {"0": {"no_atom_moved_in_this_functional": true, "nearest_atoms_Å": {"Zn": [2.57, 2.58, 2.58, 2.58]}, "guest_off_its_site_Å": 0.0, "largest_move_of_a_host_atom_Å": 0.13, "the_cell's_moment_μB": 0, "highest_filled_orbital": {"eV": -0.03, "percent_on_the_guest": 10}, "lowest_empty_orbital": {"eV": 3.58, "percent_on_the_guest": 1}}}}, "DD-RSH-CAM": {"moments_and_shares": "Hirshfeld's and Voronoi's, in our DFT code", "nearest_atoms_of_the_replaced_atom_Å": {"Zn": [2.45, 2.45, 2.46, 2.46]}, "by_charge": {"0": {"no_atom_moved_in_this_functional": true, "nearest_atoms_Å": {"Zn": [2.57, 2.58, 2.58, 2.58]}, "guest_off_its_site_Å": 0.0, "largest_move_of_a_host_atom_Å": 0.13, "the_cell's_moment_μB": 0, "highest_filled_orbital": {"eV": -0.02, "percent_on_the_guest": 12}, "lowest_empty_orbital": {"eV": 4.23, "percent_on_the_guest": 1}}}}}, "structure": {"host": {"relaxed_in": "r²SCAN", "relaxed_by": "our DFT code", "cell": {"a": 5.667}, "sites": [["Zn", "4a", 0, 0, 0], ["Se", "4c", 0.25, 0.25, 0.25]], "starting_structure": "a measured one from the Crystallography Open Database"}, "defect_in_r²SCAN": {"supercell_vectors_Å": [[-8.5, 0.0, 8.5], [0.0, 8.5, 8.5], [-8.5, 8.5, 0.0]], "the_16_nearest_atoms_from_the_guest_by_charge_Å": {"0": [["Zn", 1.49, -1.48, 1.49], ["Zn", -1.49, -1.48, -1.49], ["Zn", -1.49, 1.49, 1.49], ["Zn", 1.49, 1.49, -1.49], ["Se", -2.85, 0.01, -2.85], ["Se", -2.85, 2.85, 0.0], ["Se", -0.01, 2.85, -2.85], ["Se", 2.85, 0.0, 2.85], ["Se", 0.01, 2.85, 2.85], ["Se", -2.85, -0.01, 2.85], ["Se", 0.01, -2.85, -2.85], ["Se", -2.85, -2.85, 0.01], ["Se", 2.85, 2.85, 0.01], ["Se", 0.0, -2.85, 2.85], ["Se", 2.86, -0.01, -2.85], ["Se", 2.85, -2.85, 0.0]]}}}, "notes": {"on all the methods": ["Charges from +2 to −2 were calculated, in a supercell of 54 atoms whose images lie 12.0 Å apart. There, at one mean-value k-point, away from Γ, VASP relaxed 19 defect structures with PBEsol, and then, with r²SCAN, the best at each charge that the defect held. A relaxation stops, often at its first step in the second functional, once it is predicted to gain under 4 meV more in the first or 8 meV in the second (16 after its first step), and that gain is counted. One that runs out of steps may have up to 50 meV left. The size correction (after Kumagai and Oba) uses a static permittivity of 9.5. Of the structures in PBEsol, 4 began from random distortions, at a charge of 0. Where PBEsol left other forms near the best there, the lowest few were relaxed in r²SCAN too. That stage found no clearly lower state that is counted.", "At a charge of 0, it has 4 Zn at 2.58 Å, where Se had 4 Zn at 2.45 Å.", "An electron that might trap itself beside it wasn't sought.", "Only the nearest neighbours are listed, so longer bonds may be left out.", "Every value leaves out spin–orbit coupling, which in r²SCAN narrows the host's gap by 0.12 eV (7%).", "The host was relaxed with its symmetry kept. On a coarser k-mesh that both codes took, VASP's gap with the supercell's PAW files differs from our DFT code's in HSE06 by −0.020 eV (−0.8%), and in DD-RSH-CAM by −0.033 eV (−1.1%).", "DD-RSH-CAM's share of exact exchange comes from the electronic permittivity in r²SCAN, and wasn't made self-consistent. Fitted to the screening in the random-phase approximation on r²SCAN's bands, its inverse range is 1.23 Å⁻¹.", "The search can still miss a lower structure. In 91 settled defects of a random sample, twelve further random starting structures at each charge that they held lowered the least energy at some Fermi level by over 0.1 eV in 11, in r²SCAN's first supercell. The median of those falls was 0.4 eV (17% of the gap), and the largest 1.9 eV. Counting unstable charges too, 27 of 424 states fell by over 0.1 eV. This record's values include no such further random structures.", "To scale any error here, 0.1 eV is 4.1% of this crystal's gap in HSE06. The tests and other runs of ours that the methods' notes cite mostly used earlier builds of the programs."], "on r²SCAN": ["Aligned by the mean electrostatic potential, HSE06's valence-band top lies 0.34 eV below r²SCAN's, and its conduction-band bottom 0.22 eV above r²SCAN's, whose gap is 1.86 eV with the supercell's settings. Unless it is said below, a deep level stays put while those edges move, so its depth changes by that edge's shift.", "With r²SCAN, VASP also relaxed the states that are stable or nearly so in a larger supercell, of 128 atoms whose images lie 16.0 Å apart, and corrected them likewise. That changed their energies by −0.02 eV at 0. The results include those changes, while the structures are the first cell's. Any other charge takes the change of the nearest one that was repeated. Counting from the valence-band top, the first cell alone gave no level in the gap.", "The defect is neutral at every Fermi level, with no level in the gap.", "HSE06 often makes so wide a gap too narrow, by a few tenths of an eV or, in the widest, by over 2 eV, so levels may lie further from one edge or both than is given, and one just inside the true gap may be missed. The edges' error also passes into the formation energies of charged states, and of those with a shallow or localised carrier.", "The chemical potentials rest on energies at 0 K in r²SCAN, by our DFT code, of the elements, the host and any competing phases, each relaxed within its symmetry and searched for lower magnetic states in small cells. Those phases were picked from lists of known and predicted crystals by earlier calculations and learned potentials' estimates, so one may have been missed. Unmeasured cells that seem to be only the host with a little of the guest weren't counted.", "The formation energy depends only on the difference between the two chemical potentials, and other pairs may give the same."], "on HSE06": ["Our DFT code then relaxed the perfect cell and one of the defect's structures in HSE06, on the same lattice. The perfect cell's atoms hardly moved. The valence-band top is the perfect cell's highest level, moved by HSE06's step from its k-point to the true top, and the gap of 2.4 eV is HSE06's by our DFT code.", "At each structure's end our DFT code searched for a lower electronic state, with the net spin free. The atoms were held in that search, so it can miss a state that is lower only once they have moved. For the states that count it found none more than 0.03 eV lower.", "With r²SCAN, VASP also relaxed the states that are stable or nearly so in a larger supercell, of 128 atoms whose images lie 16.0 Å apart, and corrected them likewise. That changed their energies by −0.02 eV at 0. HSE06 wasn't run in that cell, and its energies at those charges are given the same changes. Any other charge takes the change of the nearest one that was repeated.", "The defect is neutral at every Fermi level, with no level found in the gap. No positive state was found to be stable in the gap. No negative state was found to be stable in the gap.", "Counting from the valence-band top, the study from r²SCAN's energies, in the same gap, has no level in the gap.", "The defect's own relaxation in HSE06 gained 0.00 eV at 0.", "HSE06 often makes so wide a gap too narrow, by a few tenths of an eV or, in the widest, by over 2 eV, so levels may lie further from one edge or both than is given, and one just inside the true gap may be missed."], "on DD-RSH-CAM": ["Our DFT code then relaxed the perfect cell and one of the defect's structures in DD-RSH-CAM, on the same lattice. The perfect cell's atoms hardly moved. The valence-band top is the perfect cell's highest level, moved by DD-RSH-CAM's step from its k-point to the true top, and the gap of 3.1 eV is DD-RSH-CAM's by our DFT code. DD-RSH-CAM's share of exact exchange falls from 100% at short range to 16% at long range, which is the inverse of the crystal's electronic permittivity, and is half way between at 0.4 Å.", "At each structure's end our DFT code searched for a lower electronic state, with the net spin free. The atoms were held in that search, so it can miss a state that is lower only once they have moved. For the states that count it found none more than 0.03 eV lower.", "With r²SCAN, VASP also relaxed the states that are stable or nearly so in a larger supercell, of 128 atoms whose images lie 16.0 Å apart, and corrected them likewise. That changed their energies by −0.02 eV at 0. DD-RSH-CAM wasn't run in that cell, and its energies at those charges are given the same changes. Any other charge takes the change of the nearest one that was repeated.", "The defect is neutral at every Fermi level, with no level found in the gap. No positive state was found to be stable in the gap. No negative state was found to be stable in the gap.", "Counting from the valence-band top, the study from r²SCAN's energies, in HSE06's gap of 2.4 eV, has no level in the gap.", "The defect's own relaxation in DD-RSH-CAM gained 0.00 eV at 0."]}, "run_times": ["HSE06 single point, with a search for lower states, in our DFT code (54 atoms): 165 s on 8 vCPUs (AMD EPYC).", "HSE06 relaxation, with a search for lower states, in our DFT code, 2 runs (54 atoms): 67 to 220 s each on 8 vCPUs (AMD EPYC, Intel Xeon).", "HSE06 band edges of the host in our DFT code (2 atoms): 4 s on 16 vCPUs (AMD EPYC).", "DD-RSH-CAM single point, with a search for lower states, in our DFT code (54 atoms): 207 s on 8 vCPUs (AMD EPYC).", "DD-RSH-CAM relaxation, with a search for lower states, in our DFT code, 2 runs (54 atoms): 143 to 316 s each on 8 vCPUs (AMD EPYC, Intel Xeon).", "DD-RSH-CAM band edges of the host in our DFT code (2 atoms): 8 s on 16 vCPUs (AMD EPYC).", "HSE06 single point of a reference in our DFT code, 2 runs (3 atoms): 17 to 22 s each on 8 vCPUs (AMD EPYC).", "r²SCAN single point, with a search for lower states, in our DFT code, 2 runs (54 atoms): 35 to 44 s each on 8 vCPUs (AMD EPYC).", "r²SCAN single point of a reference in our DFT code, 2 runs (3 atoms): 3 to 20 s each on 8 vCPUs (AMD EPYC, Intel Xeon)."]}